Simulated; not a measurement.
{"formula": "PuTiF6", "space_group": "P-1", "property": "refractive index and optical absorption", "method": {"name": "r²SCAN+U by independent particles, moved to HSE06's gap, without excitons, local fields, phonons or spin–orbit coupling", "program": "dft", "known_error": "We have no test on magnets, and in our tests on 54 other crystals with direct gaps over 1.2 eV, it missed the refractive index measured below the gap by 3% on average."}, "notes": ["Spin–orbit coupling, which is left out, splits a partly filled f shell, and may change the gap and this spectrum markedly.", "The onsets share the error of HSE06's gap. We have no test on such magnets, and in our tests on four magnetic dioxides of actinides HSE06 missed the measured gap by 0.3 eV on average.", "Coordinates of k are in the reciprocal axes of the conventional cell.", "The remaining notes are on the crystal's structure and ground state.", "A partly filled 5f shell has several states in r²SCAN, and a calculation can end in one that is up to 0.1 eV per atom above the lowest, with another gap and another ranking of the magnetic orders.", "r²SCAN puts the filled 5f levels of plutonium too high and the empty ones too low, so the real gap may be much wider than r²SCAN's, as it was by 1.5 to 2 eV in our tests of three dioxides.", "With spin–orbit coupling a gap in r²SCAN+U is usually too narrow, so it needn't be nearer the real one than the gap without.", "r²SCAN+U can choose the wrong magnetic order, or give one to a crystal that really has none.", "With a U, an order of the d orbitals can distort a crystal far more than it really does."], "caution": "Some of these results are doubtful; see the notes after them.", "values": {"refractive_index_at_long_wavelengths": 1.55, "electronic_permittivity": 2.41, "refractive_index_at_589_nm": 1.58, "refractive_index_at_589_nm_by_polarisation": {"at 59° from a": 1.55, "at 31° from a": 1.58, "at 19° from c": 1.61}, "birefringence_at_long_wavelengths": 0.045, "birefringence_at_589_nm": 0.055, "abbe_number": 22, "onset_of_direct_absorption_at_1_per_μm_eV": 3.35, "onset_above_band_gap_eV": 0.25, "onset_of_direct_absorption_at_10_per_μm_eV": 3.65, "direct_absorption_at_589_nm_per_μm": 0, "efficiency_of_an_ideal_solar_cell_0.5_μm_thick_by_direct_absorption_percent": 2.4}, "structure": {"cell": {"a": 5.319, "b": 5.347, "c": 6.021, "alpha": 116.16, "beta": 90.37, "gamma": 119.27}, "sites": [["Pu", "1a", 0, 0, 0], ["Ti", "1f", 0.5, 0, 0.5], ["F", "2i", 0.1291, 0.8669, 0.2731], ["F", "2i", 0.2769, 0.8725, 0.7376], ["F", "2i", 0.4034, 0.5526, 0.2765]], "relaxed_in": "r²SCAN+U (U = 1.4 eV on Ti)", "starting_structure": "a calculated one from the Alexandria database"}, "ground_state": {"method": "r²SCAN+U", "program": "dft", "energy_above_hull_meV_per_atom": 92, "magnetic_order": "ferromagnetic", "kind_of_order_is_decided_in_this_method": false}, "notes_on_the_results": {"notes": ["Every transition is moved up by 1.99 eV, which makes the least direct gap 3.10 eV, as in HSE06. That is also its band gap.", "The transition across r²SCAN+U's least direct gap, at the zone-boundary point k = (0, 0, 0.5), is forbidden or nearly so: its Kane energy 2|p|²/m is under 0.01 eV. No transition at that point up to 3.0 eV higher has a mean Kane energy of 1 eV.", "Some polarisation reaches 1 per μm at 3.20 eV, and at 3.49 eV all of them do, a spread of 0.29 eV. The first polarisation lies nearly perpendicular to the ac plane and the last nearly perpendicular to the ac plane, 13° apart. In between, the strongest absorption falls back to 1.2 per μm, at 3.31 eV.", "Up to 10 eV, the mean ε₂, smoothed by 0.1 eV, has peaks of 1.2 at 3.7 eV and 0.84 at 6.7 eV.", "Sunlight (AM1.5G) offers 1.4 mA/cm² above the band gap of 3.10 eV, of which a film 500 nm thick on a mirror, with no reflection at its front, absorbs 0.9. With only the radiative loss of a perfect absorber with that gap, a film's efficiency would be 2.4%. That is as uncertain as the absorption near the edge.", "The shift exceeds the gap that it corrects, so the strength of the absorption near the edge is uncertain. Where that absorption is strong, the index is uncertain too, even at long wavelengths. In a magnet one shift for all transitions is crude, and those within an ion's own shell, which colour many such crystals, are missing. With Pu, spin–orbit coupling could lower the edge by anything from almost nothing to about 1.2 eV, and no value from this spectrum is corrected for that. If p, d or f levels of Pu form a band edge, spin–orbit coupling mixes them, which can brighten a weak or forbidden transition, though not one that parity forbids, and can shrink the spread between polarisations. r²SCAN+U misplaces the f levels of Pu, so the transitions from or to them are unreliable.", "The remaining notes are on the crystal's structure and ground state.", "The crystal's relaxation moved far from the starting structure.", "The crystal's relaxation began in space group Fm-3m with 8 atoms in the primitive cell, and didn't keep that symmetry.", "The ground state's moments on plutonium are the spins alone, without the orbital moments that spin–orbit coupling brings. The real moments on plutonium, and their order, may be quite different, or they may vanish.", "The magnetic order is undecided, since the lowest states are too close to rank with confidence."]}, "run_times": {"this_property": ["HSE06 single point with band energies, 2 runs (8 atoms, 60 k-points, bands at 8 k-points, spin-polarised): 2.5 to 4.7 min each on 16 vCPUs (Intel Xeon).", "PBEsol+U single point, 2 runs (8 atoms, 3×3×3 k-mesh, spin-polarised): 11 to 24 s each on 4 vCPUs (Intel Xeon).", "PBEsol+U search for the lowest filling of the orbitals (8 atoms, 3×3×3 k-mesh, spin-polarised, light settings): 54 s on 4 vCPUs (Intel Xeon).", "r²SCAN+U single point with independent-particle optics, 2 runs (8 atoms, 6×6×6 k-mesh, spin-polarised): 24 s (1 k-point for the optics, 29 empty bands) and 3.0 min (44 empty bands, k·p interpolation between the k-points) on 16 vCPUs.", "Together these used 2.9 vCPU-hours."]}}